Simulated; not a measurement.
{"formula": "Mo", "space_group": "Im-3m", "property": "sound speeds, the Debye temperature, and rough estimates of the thermal conductivity", "method": {"name": "Christoffel's equation for sound, starting from the crystal as relaxed in revPBE", "program": "dft", "run_in": "revPBE", "by_quantity": ["Debye temperature, longitudinal speed of sound, transverse speed of sound: revPBE, from the elastic constants"], "in_general": "The elastic constants, from strained cells in the ground state's own method, give the speeds and the Debye temperature. Cahill's model gives the conductivity of a glass, and Slack's formula a rough one for the crystal, with no scattering calculated and the anharmonicity guessed from Poisson's ratio. In our test on 51 measured crystals, with r²SCAN's elastic constants, Slack's was typically off by a factor of 2.6, either way. The ground state's own program gives the stresses. Our own scripts fit the elastic constants to them, and apply the published formulas."}, "values": {"longitudinal_sound_speed_of_a_polycrystal_in_km/s": 6.4, "shear_sound_speed_of_a_polycrystal_in_km/s": 3.41, "Debye_mean_of_the_sound_speeds_in_km/s": 3.8, "highest_sound_speed_in_any_direction_in_km/s": 6.73, "lowest_sound_speed_in_any_direction_in_km/s": 3.14, "acoustic_impedance_of_a_polycrystal_in_MRayl": 63.9, "Debye_temperature_from_the_elastic_constants_in_K": 450, "least_lattice_thermal_conductivity_at_300_K_by_Cahill's_model_in_W/(m_K)": 1.0, "lattice_thermal_conductivity_at_300_K_by_Slack's_formula_in_W/(m_K)": null}, "structure": {"cell": {"a": 3.171}, "sites": [["Mo", "2a", 0, 0, 0]], "relaxed_in": "revPBE", "starting_structure": "a measured one from the Crystallography Open Database"}, "notes_on_the_results": {"notes": ["Sound, from the elastic constants by the DFT code's revPBE: in a polycrystal 6.40 km/s lengthwise and 3.41 in shear, from a bulk modulus of 254 GPa, a shear modulus of 116 GPa and a density of 9.99 g/cm³. Its acoustic impedance is 63.9 MRayl.", "The three waves' speeds in km/s are 6.73, 3.14 and 3.14 along a. Over all directions they range from 3.14 to 6.73.", "Debye temperature: 450 K, from a mean speed of 3.80 km/s, which is over the single crystal's directions and weights the slowest waves most.", "Cahill's model gives 1.00 W/(m K) at 300 K for the conductivity that its lattice would have as a glass, which is roughly the least that it could have.", "In revPBE it is a metal, whose electrons carry and scatter heat, so Slack's estimate is left out."]}, "run_times": {"this_calculation": ["revPBE relaxation in a fixed cell for the elastic constants, 2 runs (1 atom, 30×30×30 k-mesh, 1 step): 6 to 7 s each on 4 vCPUs (AMD EPYC)."]}}